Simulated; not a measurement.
{"formula": "BaGdAgS3", "space_group": "Cmcm", "property": "phonon spectrum", "method": {"name": "harmonic phonons by finite displacements in r²SCAN+rVV10", "program": "The DFT code for the forces and phonopy 4.13 for the interpolation, with our own scripts for the force constants and sums", "known_error": "In our tests of r²SCAN on magnetic insulators, mostly with a U, the highest optical frequency at Γ, without any longitudinal shift, was typically 1% from the measured one and at worst 35% (17 crystals), and the entropy, which lacks the spins' part, up to 22% too low (4)."}, "notes": ["The force constants are from frozen waves at 8 distinct wavevectors, on a superlattice that is at least 8 Å across.", "Its magnetic state has less symmetry than its space group, as has any distortion that comes with it, which can split modes, and where it makes two kinds of one named point, the softer is listed.", "The LO–TO splitting is from Born charges and ε∞ found by perturbation theory with PBEsol, on the crystal as relaxed in PBEsol, so the longitudinal modes and the highest frequency are less sure than the rest.", "On a superlattice under 10 Å across the displacements may be off by 5% or more, since it has few of the long waves on which they rest.", "The sums over the modes are given whether or not the crystal survives to each temperature, and leave out anharmonicity, thermal expansion and the spins' part.", "An instability between the calculated wavevectors could be missed, as could a weak one to a uniform strain.", "The Debye temperature is that of a Debye spectrum with the same mean frequency, and can lie far from the usual one, which rests on the sound waves.", "The dispersion's lines are in the reciprocal axes of the conventional cell, and run from Γ up to the wave that doubles the primitive cell. A point with * is interpolated, which is least sure for the lowest branches, and can make a real mode imaginary. At ζ = 0 the longitudinal modes have their shift for that direction. On a superlattice under 10 Å across, a low mode with * can be off by half or more, as one was in our test of HfVGe. The moments make some equivalent directions unlike. Each line is only one of those, and its indices don't say which.", "Wavevectors q are in the reciprocal axes of the conventional cell. After ≡ comes the shortest equivalent one.", "The remaining notes are on the crystal's structure and ground state.", "The gap in r²SCAN+rVV10 is typically 20 to 30% too narrow, by our tests.", "r²SCAN+rVV10 can choose the wrong magnetic order, or give one to a crystal that really has none."], "caution": "The crystal's structure or ground state is in some doubt; see the notes after the results.", "structure": {"cell": {"a": 4.133, "b": 13.639, "c": 10.349}, "sites": [["Ag", "4c", 0, 0.4687, 0.25], ["Ba", "4c", 0, 0.7466, 0.25], ["Gd", "4a", 0, 0, 0], ["S", "4c", 0, 0.0769, 0.25], ["S", "8f", 0, 0.3646, 0.0515]], "relaxed_in": "r²SCAN+rVV10", "starting_structure": "a calculated one from the Alexandria database"}, "values": {"has_imaginary_modes": false, "highest_frequency_cm-1": 296, "optical_frequencies_at_gamma_cm-1": [54, 56, 58, 64, 74, 75, 82, 83, 86, 86, 87, 101, 104, 115, 128, 154, 157, 172, 187, 189, 204, 205, 212, 230, 235, 252, 257, 259, 265, 268, 275, 281, 288], "frequencies_at_zone_boundary_cm-1": {"q = (1, 0, 0) ≡ (0, 1, 0)": [28, 44, 48, 54, 62, 67, 67, 70, 71, 76, 78, 82, 85, 89, 98, 105, 110, 140, 160, 161, 177, 182, 185, 204, 210, 217, 229, 247, 252, 257, 260, 269, 279, 279, 286, 290], "q = (0, 0, 1/2)": [29, 29, 36, 36, 58, 58, 72, 72, 77, 77, 82, 82, 90, 90, 110, 110, 112, 112, 155, 155, 188, 188, 197, 197, 220, 220, 241, 241, 258, 258, 269, 269, 277, 277, 285, 285], "q = (1, 0, 1/2) ≡ (0, 1, 1/2)": [44, 44, 55, 55, 65, 65, 67, 67, 76, 76, 81, 81, 90, 90, 92, 92, 122, 122, 160, 160, 183, 183, 197, 197, 212, 212, 239, 239, 258, 258, 262, 262, 281, 281, 287, 287], "q = (1/2, 1/2, 0)": [49, 52, 63, 68, 71, 74, 78, 79, 79, 84, 90, 90, 94, 101, 116, 124, 125, 140, 182, 183, 185, 188, 194, 204, 210, 221, 230, 250, 253, 258, 260, 262, 264, 274, 291, 296], "q = (1/2, 1/2, 1/2)": [50, 50, 67, 67, 74, 74, 79, 79, 82, 82, 91, 91, 100, 100, 117, 117, 132, 132, 183, 183, 186, 186, 199, 199, 214, 214, 244, 244, 257, 257, 261, 261, 267, 267, 294, 294]}, "dispersion_cm-1": {"(ζ, 0, 0)": {"ζ = 0": [0, 0, 0, 54, 56, 58, 64, 74, 75, 82, 83, 86, 87, 87, 101, 104, 115, 128, 154, 172, 187, 189, 204, 205, 212, 228, 230, 235, 252, 257, 265, 268, 275, 276, 281, 288], "ζ = 1/2*": [49, 52, 66, 70, 70, 74, 76, 78, 79, 84, 90, 92, 93, 105, 109, 124, 134, 134, 181, 185, 186, 187, 196, 202, 210, 221, 230, 249, 254, 257, 261, 261, 266, 274, 292, 296], "ζ = 1": [28, 44, 48, 54, 62, 67, 67, 70, 71, 76, 78, 82, 85, 89, 98, 105, 110, 140, 160, 161, 177, 182, 185, 204, 210, 217, 229, 247, 252, 257, 260, 269, 279, 279, 286, 290]}, "(0, ζ, 0)": {"ζ = 0": [0, 0, 0, 54, 56, 58, 64, 74, 75, 82, 83, 86, 87, 87, 101, 104, 128, 132, 154, 157, 172, 187, 189, 204, 212, 230, 235, 240, 257, 259, 265, 266, 268, 281, 281, 288], "ζ = 1/2*": [20, 31, 46, 51, 59, 60, 61, 66, 72, 80, 83, 84, 86, 95, 95, 103, 123, 135, 157, 159, 175, 185, 187, 204, 215, 218, 231, 246, 257, 257, 259, 267, 275, 280, 284, 289], "ζ = 1": [28, 44, 48, 54, 62, 67, 67, 70, 71, 76, 78, 82, 85, 89, 98, 105, 110, 140, 160, 161, 177, 182, 185, 204, 210, 217, 229, 247, 252, 257, 260, 269, 279, 279, 286, 290]}, "(0, 0, ζ)": {"ζ = 0": [0, 0, 0, 56, 56, 58, 64, 74, 75, 82, 83, 86, 87, 91, 103, 104, 115, 128, 154, 157, 187, 189, 194, 204, 205, 230, 235, 252, 257, 259, 262, 268, 269, 275, 281, 288], "ζ = 1/4*": [14, 19, 34, 45, 49, 67, 68, 70, 74, 82, 83, 85, 88, 91, 104, 107, 114, 123, 154, 156, 188, 188, 195, 200, 212, 227, 236, 248, 257, 259, 265, 270, 272, 275, 283, 287], "ζ = 1/2": [29, 29, 36, 36, 58, 58, 72, 72, 77, 77, 82, 82, 90, 90, 110, 110, 112, 112, 155, 155, 188, 188, 197, 197, 220, 220, 241, 241, 258, 258, 269, 269, 277, 277, 285, 285]}}, "density_of_states": {"bin_width_cm-1": 20, "percent_of_modes": [0, 1, 8, 14, 15, 8, 4, 0, 2, 12, 7, 3, 9, 10, 6]}, "mean_frequency_cm-1": 158, "mean_frequency_by_element_cm-1": {"Ag": 95, "Ba": 82, "Gd": 105, "S": 221}, "debye_temperature_of_the_mean_frequency_K": 302, "widest_gap_cm-1": 14, "branch_groups": [{"branches": 18, "range_cm-1": [0, 140], "kinetic_energy_percent": {"Ba": 33, "Ag": 30, "Gd": 30}}, {"branches": 18, "range_cm-1": [154, 296], "kinetic_energy_percent": {"S": 92}}], "zero_point_energy_meV_per_atom": 29.3, "vibrational_free_energy_meV_per_atom": {"50 K": 28, "100 K": 23, "200 K": 2, "298 K": -31, "600 K": -175, "1000 K": -424}, "vibrational_entropy_J_per_K_mol_atoms": {"50 K": 5.1, "100 K": 13.9, "200 K": 27.4, "298 K": 36.5, "600 K": 53.4, "1000 K": 66.0}, "isochoric_heat_capacity_J_per_K_mol_atoms": {"50 K": 8.9, "100 K": 16.4, "200 K": 22.0, "298 K": 23.5, "600 K": 24.6, "1000 K": 24.8}, "isochoric_specific_heat_at_298_K_J_per_g_K": 0.283, "mean_on_site_force_constant_N_per_m": {"Ag": 77, "Ba": 63, "Gd": 120, "S": 98}, "rms_displacement_along_one_axis_at_298_K_Å": {"Ag": 0.111, "Ba": 0.11, "Gd": 0.086, "S": 0.094}, "rms_displacement_along_one_axis_at_0_K_Å": {"Ag": 0.045, "Ba": 0.042, "Gd": 0.035, "S": 0.052}, "rms_displacement_by_axis_at_298_K_Å": {"Ag": {"a": 0.113, "b": 0.116, "c": 0.103}, "Ba": {"a": 0.089, "b": 0.095, "c": 0.14}, "Gd": {"a": 0.08, "b": 0.097, "c": 0.08}, "S": {"a": 0.092, "b": 0.096, "c": 0.095}}}, "ground_state": {"method": "r²SCAN+rVV10", "program": "dft", "energy_above_hull_meV_per_atom": 0, "magnetic_order": "antiferromagnetic"}, "notes_on_the_results": {"notes": ["The optical frequencies at Γ are without the shift of the longitudinal modes, which takes none above the highest.", "The zone's boundary is listed only where a wave doubles the cell. The softest mode there has 38% of its kinetic energy on Gd, 25% on Ba, 19% on Ag and 19% on S, and moves the atoms mostly along c.", "The forces are those of its calculated antiferromagnetic order at 0 K.", "The remaining notes are on the crystal's structure and ground state.", "Learned potentials relaxed some other structures of this formula and put them higher, and DFT didn't calculate them, so one may still be lower."]}, "run_times": {"this_property": ["r²SCAN+rVV10 single point, 97 runs (spin-polarised): from 18 s (24 atoms, 48 k-points) to 4.3 min (48 atoms, 24 k-points) on 16 vCPUs, summing to 3.6 h.", "PBEsol single point (24 atoms, 20 k-points, spin-polarised): 43 s on 4 vCPUs (Intel Xeon).", "PBEsol single point (24 atoms, 72 k-points, spin-polarised): 34 s on 16 vCPUs (Intel Xeon).", "PBEsol relaxation (24 atoms, 20 k-points, spin-polarised, 5 steps): 23 s on 16 vCPUs (Intel Xeon).", "PBEsol single point with band energies, 2 runs (24 atoms, 72 k-points, spin-polarised): 60 s (bands at 35 k-points) and 71 s (bands at 69 k-points) on 16 vCPUs (Intel Xeon).", "PBEsol DFPT permittivity and Born charges with their ground state (24 atoms, 36 k-points, further k-points of its own for the field's response, spin-polarised): 3.9 min on 16 vCPUs (Intel Xeon).", "phonopy, phonon spectrum and thermal properties from given force constants (12 atoms): 3 s on 4 vCPUs (AMD EPYC).", "phonopy, phonon density of states from given force constants (12 atoms): 2 s on 4 vCPUs (AMD EPYC).", "phonopy, phonon dispersion from given force constants (12 atoms): 2 s on 4 vCPUs (AMD EPYC).", "Together these used 59 vCPU-hours."]}}